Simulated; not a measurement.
{"formula": "BaPb(BO3)2", "space_group": "R-3", "property": "refractive index and optical absorption", "method": {"name": "r²SCAN by independent particles, moved to HSE06's gap, without excitons, local fields, phonons or spin–orbit coupling", "program": "dft", "known_error": "In our tests on 54 crystals with direct gaps over 1.2 eV, it missed the refractive index measured below the gap by 3% on average, while Abbe numbers were about a quarter too high, and absorption near the edge was often only half the measured."}, "notes": ["Local fields, which are strong in a molecule or a molecular ion, would lower the index most along its bonds, and can halve the birefringence. If p, d or f levels of Pb form a band edge, spin–orbit coupling mixes them, which can brighten a weak or forbidden transition, though not one that parity forbids, and can shrink the spread between polarisations.", "The onsets share the error of HSE06's gap. In our tests on 150 semiconductors to which it gave 1 to 4 eV, HSE06 missed the measured gap by 0.3 eV on average, and was up to about 1 eV too narrow in ionic ones.", "Coordinates of k are in the reciprocal axes of the conventional cell.", "The remaining notes are on the crystal's structure and ground state.", "The gap in r²SCAN is typically 20 to 30% too narrow, by our tests."], "structure": {"cell": {"a": 5.111, "c": 18.206}, "sites": [["Ba", "3a", 0, 0, 0], ["Pb", "3b", 0, 0, 0.5], ["B", "6c", 0, 0, 0.2329], ["O", "18f", 0.0438, 0.2883, 0.2369]], "relaxed_in": "r²SCAN", "starting_structure": "a calculated one, made by putting other elements into a structure from the Materials Project or the Crystallography Open Database and relaxing it with the learned potential PET-OMat"}, "values": {"refractive_index_at_long_wavelengths": 1.84, "electronic_permittivity": 3.39, "refractive_index_at_589_nm": 1.89, "refractive_index_at_589_nm_by_polarisation": {"across c": 1.93, "along c": 1.8}, "birefringence_at_long_wavelengths": 0.11, "birefringence_at_589_nm": 0.13, "abbe_number": 24, "onset_of_direct_absorption_at_1_per_μm_eV": 4.09, "onset_above_band_gap_eV": 0.54, "onset_of_direct_absorption_at_10_per_μm_eV": 4.5, "direct_absorption_at_589_nm_per_μm": 0, "efficiency_of_an_ideal_solar_cell_0.5_μm_thick_by_direct_absorption_percent": 0.0}, "ground_state": {"method": "r²SCAN", "program": "dft", "energy_above_hull_meV_per_atom": 0, "magnetic_order": "none"}, "notes_on_the_results": {"notes": ["Every transition is moved up by 1.08 eV, which makes the least direct gap 4.08 eV, as in HSE06. The band gap in HSE06 is 3.55 eV, and without phonons nothing is absorbed between the two.", "The transition across r²SCAN's least direct gap, at a point near k = (0.04, 0.06, 0.05), is weak: its Kane energy 2|p|²/m is 0.15 eV, as a mean over polarisations (0.00 across c and 0.45 along c). The first transition at that point whose mean Kane energy is 1 eV or more lies 0.37 eV higher.", "Some polarisation reaches 1 per μm at 4.08 eV, and at 4.23 eV all of them do, a spread of 0.15 eV. By axis, it is first reached at 4.23 eV across c and 4.08 eV along c.", "Up to 11 eV, the mean ε₂, smoothed by 0.1 eV, has peaks of 5.1 at 4.8 eV, 2.2 at 6.6 eV and 3.7 at 10.2 eV."]}, "run_times": {"this_property": ["HSE06 single point with band energies (10 atoms, 81 k-points, bands at 4 k-points): 19 s on 16 vCPUs (Intel Xeon Platinum 8488C).", "r²SCAN single point with independent-particle optics, 2 runs (10 atoms, 196 k-points): 12 s (1 k-point for the optics, 22 empty bands) and 2.6 min (36 empty bands, k·p interpolation between the k-points) on 4 vCPUs (Intel Xeon).", "Together these used 16 vCPU-minutes."]}}